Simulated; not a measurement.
{"formula": "Rb7GdFe6O2(PO4)8", "space_group": "P-1", "property": "magnetic ground state among collinear orders", "method": {"name": "r²SCAN+U (U = 2.5 eV on Fe)", "program": "dft", "known_error": "On oxides and halides with a U in our tests, it told rightly whether a magnet has a net moment or is an antiferromagnet in 158 of 184, missed measured ordered moments by 0.3 μB on average, and gave an order to 10 of 11 that really have none. Its competing phases and elements may have used any of our builds. Put on one zero, their energies agreed within 0.13 meV per atom in nine of ten, but about one magnetic run in fifty ended in another state."}, "notes": ["The moments are spins alone, and a site's is that within a sphere whose radius is about 0.4 of its atom's shortest bond.", "A label such as Fe1 counts that element's sites, in the structure's order.", "In our tests on oxides, the gap in r²SCAN with a U missed measured ones by 0.5 eV on average, and was about as often too wide as too narrow."], "caution": "Some of these results are doubtful; see the notes after them.", "structure": {"cell": {"a": 9.302, "b": 9.922, "c": 10.036, "alpha": 91.93, "beta": 94.23, "gamma": 115.96}, "sites": [["Rb", "1a", 0, 0, 0], ["Rb", "2i", 0.1271, 0.9767, 0.3752], ["Rb", "2i", 0.1827, 0.44, 0.9054], ["Rb", "2i", 0.4248, 0.7911, 0.6578], ["Gd", "1g", 0, 0.5, 0.5], ["Fe", "2i", 0.3359, 0.0935, 0.754], ["Fe", "2i", 0.3426, 0.422, 0.2776], ["Fe", "2i", 0.3448, 0.8933, 0.0325], ["P", "2i", 0.0593, 0.7576, 0.7795], ["P", "2i", 0.2902, 0.3326, 0.572], ["P", "2i", 0.3029, 0.7319, 0.3053], ["P", "2i", 0.4088, 0.2309, 0.0382], ["O", "2i", 0.0789, 0.6273, 0.7104], ["O", "2i", 0.1159, 0.2674, 0.2247], ["O", "2i", 0.126, 0.7837, 0.9286], ["O", "2i", 0.1504, 0.9021, 0.705], ["O", "2i", 0.1636, 0.392, 0.5536], ["O", "2i", 0.2046, 0.7099, 0.4255], ["O", "2i", 0.215, 0.1754, 0.6268], ["O", "2i", 0.2403, 0.8036, 0.1968], ["O", "2i", 0.2842, 0.5793, 0.2465], ["O", "2i", 0.3155, 0.2167, 0.8993], ["O", "2i", 0.3206, 0.0849, 0.1081], ["O", "2i", 0.3455, 0.3122, 0.4335], ["O", "2i", 0.4067, 0.3651, 0.1174], ["O", "2i", 0.414, 0.7331, 0.9712], ["O", "2i", 0.4327, 0.0075, 0.8764], ["O", "2i", 0.4297, 0.4415, 0.6695], ["O", "2i", 0.4816, 0.8366, 0.3546]], "relaxed_in": "r²SCAN+U (U = 2.5 eV on Fe)", "starting_structure": "a calculated one from the Materials Project"}, "values": {"magnetic_order": "ferrimagnetic", "kind_of_order_is_decided_in_this_method": false, "net_moment_μB_per_formula_unit": 7.0, "magnetisation_T": 0.098, "site_moments_μB": {"Gd": 6.85, "Fe1": -3.88, "Fe2": [3.93, -3.93], "Fe3": 3.99, "O2": [0.07, -0.07], "O3": 0.06, "O4": -0.09, "O7": -0.05, "O8": 0.06, "O9": [0.1, -0.1], "O10": -0.09, "O11": 0.05, "O12": [0.08, -0.08], "O13": [0.1, -0.1], "O14": 0.07, "O15": 0.08, "O16": [0.07, -0.07], "O17": -0.08}, "list_of_orders": [{"order": "spins opposed in none of the Fe3–Fe3 pairs at 2.90 Å, all of the Fe1–Fe3 pairs at 3.51 Å, none of the Fe1–Fe2 pairs at 4.44 Å and all of the Fe2–Gd pairs at 4.34 Å", "energy_meV_per_magnetic_atom": -54}, {"order": "spins opposed in none of the Fe3–Fe3 pairs at 2.90 Å, all of the Fe1–Fe3 pairs at 3.51 Å, none of the Fe1–Fe2 pairs at 4.44 Å and none of the Fe2–Gd pairs at 4.34 Å", "energy_meV_per_magnetic_atom": -54}, {"order": "spins opposed in none of the Fe3–Fe3 pairs at 2.90 Å, all of the Fe1–Fe3 pairs at 3.51 Å, all of the Fe1–Fe2 pairs at 4.44 Å and half of the Fe2–Gd pairs at 4.34 Å", "energy_meV_per_magnetic_atom": -53}, {"order": "the ground state's order (spins opposed in none of the Fe3–Fe3 pairs at 2.90 Å, all of the Fe1–Fe3 pairs at 3.51 Å, half of the Fe1–Fe2 pairs at 4.44 Å and half of the Fe2–Gd pairs at 4.34 Å)", "energy_meV_per_magnetic_atom": -53}, {"order": "spins opposed in all of the Fe3–Fe3 pairs at 2.90 Å, none of the Fe1–Fe3 pairs at 3.51 Å, all of the Fe1–Fe2 pairs at 4.44 Å and all of the Fe2–Gd pairs at 4.34 Å", "energy_meV_per_magnetic_atom": -31}, {"order": "Fe opposed to Gd (spins opposed in none of the Fe3–Fe3 pairs at 2.90 Å, none of the Fe1–Fe3 pairs at 3.51 Å, none of the Fe1–Fe2 pairs at 4.44 Å and all of the Fe2–Gd pairs at 4.34 Å)", "energy_meV_per_magnetic_atom": -0.2}, {"order": "parallel spins", "energy_meV_per_magnetic_atom": 0}]}, "ground_state": {"method": "r²SCAN+U", "program": "dft", "energy_above_hull_meV_per_atom": 0}, "notes_on_the_results": {"notes": ["By their coarse meshes of k-points, the list's energies can be several meV off.", "The magnetic order is undecided, since the lowest states are too close to rank with confidence. One of them has opposed spins and no net moment, and the values are for another. Fe spins are parallel out to 2.87 Å, and opposed in all of the Fe1–Fe3 pairs at 3.48 Å and in all at 3.50 Å.", "No state is clearly lower than this one, of those found from 51 collinear starts. The list's distances and energies, per Gd or Fe atom, are from rougher runs with fewer k-points, on the structure relaxed from parallel spins. With the two compared states relaxed and with the full k-points, this state lies 56 meV per Gd or Fe atom below parallel spins. The list leaves out further states, from −53 up."]}}